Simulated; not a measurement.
{"formula": "Gd2HgO4", "space_group": "C2/m", "property": "band gap", "method": {"name": "HSE06, without phonons or spin–orbit coupling, but for the values that name the coupling", "program": "dft", "known_error": "In our tests on 150 semiconductors to which it gave 1 to 4 eV, HSE06 missed the measured gap by 0.3 eV on average, and was up to about 1 eV too narrow in ionic ones."}, "notes": ["Whether the gap is direct is judged in the zone of the magnetic cell, which is twice as large as the crystal's primitive cell and folds its bands.", "That is with the moments along c, and is only an estimate, since a magnet's band edges may be other states in the two methods.", "The remaining notes are on the crystal's structure and ground state.", "r²SCAN can choose the wrong magnetic order, or give one to a crystal that really has none."], "caution": "The crystal's structure or ground state is in some doubt; see the notes after the results.", "values": {"band_gap_eV": 3.71, "gap_type": "indirect", "least_direct_gap_eV": 3.78, "band_gap_with_spin_orbit_eV": 3.71}, "structure": {"cell": {"a": 13.679, "b": 3.687, "c": 10.134, "beta": 121.94}, "sites": [["Gd", "4i", 0.1195, 0, 0.4605], ["Gd", "4i", 0.3401, 0, 0.2001], ["Hg", "4i", 0.3864, 0, 0.8389], ["O", "4i", 0.0817, 0, 0.6533], ["O", "4i", 0.2686, 0, 0.3875], ["O", "4i", 0.298, 0, 0.9441], ["O", "4i", 0.4645, 0, 0.7204]], "relaxed_in": "r²SCAN", "starting_structure": "a calculated one from the Materials Project"}, "ground_state": {"method": "r²SCAN", "program": "dft", "energy_above_hull_meV_per_atom": 0, "band_gap_eV": 2.72, "band_gap_with_spin_orbit_eV": 2.72, "magnetic_order": "antiferromagnetic", "kind_of_order_is_decided_in_this_method": false}, "notes_on_the_results": {"notes": ["Spin–orbit coupling doesn't change the gap in r²SCAN on this structure, and so is taken not to change HSE06's.", "The remaining notes are on the crystal's structure and ground state.", "The magnetic order is undecided, since the lowest states are too close to rank with confidence."]}, "run_times": {"this_property": ["HSE06 single point with band energies (28 atoms, 18 k-points, bands at 8 k-points, spin-polarised): 2.3 min on 16 vCPUs (AMD EPYC)."]}}